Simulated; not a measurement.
{"formula": "Y4IrIn", "space_group": "F-43m", "property": "relaxed structure and formation energy", "method": {"name": "r²SCAN", "program": "dft", "known_error": "On alloys and other crystals with few anions or none in our tests, it missed measured formation enthalpies by 0.05 eV per atom and volumes by 1.5% on average. Its competing phases and elements may have used one too. Put on one zero, their energies agreed within 0.13 meV per atom in nine of ten, but about one magnetic run in fifty ended in another state."}, "notes": ["A learned potential took the relaxation's first steps, and DFT finished it. No distortion of lower symmetry was looked for, except any that an order of spins or orbitals brings, so the crystal may be unstable against one.", "The values with spin–orbit coupling rest on a further run, with no atom moved and the spins started along c. All the others leave it out.", "The hull is built from a list of measured and predicted phases of these elements, in the same method. Most of those were relaxed by a learned potential and then loosely by DFT, which in a few left the potential's cell as it was.", "In our tests the cohesive energies of 22 transition metals missed by 0.4 eV per atom on average, and a compound carries its elements' errors in proportion.", "The states at the Fermi level are averaged over about 0.1 eV.", "A label such as Y1 counts that element's sites, in the structure's order.", "The formation energy is relative to hcp Y (ferromagnetic in r²SCAN, unlike the real metal; the moments lower it by about 40 meV per atom), fcc Ir and tetragonal In.", "Our list of phases has no other structure of this formula, so none was compared."], "caution": "Some of these results are doubtful; see the notes after them.", "values": {"formation_energy_eV_per_atom": -0.653, "energy_above_hull_meV_per_atom": 7, "cohesive_energy_eV_per_atom": 4.99, "band_gap_eV": 0.0, "states_at_fermi_level_per_eV_per_atom": 0.55, "unenhanced_sommerfeld_coefficient_mJ_per_K2_per_mol_of_atoms": 1.29, "density_g_per_cm3": 6.87, "volume_Å3_per_atom": 26.71, "magnetic_order": "ferromagnetic", "kind_of_order_is_decided_in_this_method": false, "net_moment_μB_per_formula_unit": 0.25, "formation_energy_with_spin_orbit_eV_per_atom": -0.649, "band_gap_with_spin_orbit_eV": 0.0, "dimensions_of_bonding": 3, "is_polar": false, "nearest_neighbours_Å": {"Y–Ir": 2.81, "In–In": 3.21, "Y–In": 3.25}, "neighbours": {"Y1": "3 Ir at 2.85 Å, 6 Y (3 at 3.46 and 3 at 3.63 Å) and 3 In at 3.47 Å", "Y2": "2 In at 3.25 Å, 10 Y (2 at 3.46, 4 at 3.61 and 4 at 3.69 Å) and 2 Ir at 3.46 Å", "Y3": "2 Ir at 2.81 Å (151° apart), 2 In at 3.47 Å and 10 Y (4 at 3.61, 2 at 3.63 and 4 at 3.71 Å)", "Ir": "9 Y (3 at 2.81, 3 at 2.85 and 3 at 3.46 Å)", "In": "3 In at 3.21 Å and 9 Y (3 at 3.25 and 6 at 3.47 Å) [icosahedron]"}, "lowest_mixture_of_other_formulas": [{"formula": "Y8IrIn3", "space_group": "P6_3mc", "share_of_atoms": 0.667, "formation_energy_eV_per_atom": -0.608, "structure_is_by_analogy": true}, {"formula": "Y7Ir3", "space_group": "Pnma", "share_of_atoms": 0.185, "formation_energy_eV_per_atom": -0.713, "structure_is_by_analogy": true}, {"formula": "Y5Ir3", "space_group": "P4/ncc", "share_of_atoms": 0.148, "formation_energy_eV_per_atom": -0.832, "structure_is_from": "the Materials Project"}], "energy_above_that_mixture_meV_per_atom": 7}, "structure": {"cell": {"a": 13.688}, "sites": [["Y", "16e", 0.0987, 0.0987, 0.0987], ["Y", "24f", 0.3093, 0, 0], ["Y", "24g", 0.5581, 0.25, 0.25], ["Ir", "16e", 0.8907, 0.8907, 0.8907], ["In", "16e", 0.333, 0.333, 0.333]], "relaxed_in": "r²SCAN", "before_relaxation": {"source": "a calculated one from the Materials Project", "space_group": "F-43m", "cell": {"a": 13.699}, "sites": [["Y", "16e", 0.0988, 0.0988, 0.0988], ["Y", "24f", 0.3092, 0, 0], ["Y", "24g", 0.5581, 0.25, 0.25], ["Ir", "16e", 0.8907, 0.8907, 0.8907], ["In", "16e", 0.3331, 0.3331, 0.3331]]}}, "notes_on_the_results": {"notes": ["Its moments are too faint for the states to be ranked, so the kind of order isn't decided.", "The relaxed crystal is itself among the listed phases, one from the Materials Project, and the Materials Project or the COD lists a sample in its space group.", "DFT often gives a metal weak moments that the real one lacks, so this one's may not be real.", "Its states at the Fermi level have no value with spin–orbit coupling, since the ground state and the further runs with it and without it don't all have the same net moment, which may or may not be the coupling's doing.", "A first run with spin–orbit coupling lost most or all of the spin moments, or their order. So the values with the coupling are from a repeat from larger moments, which ended with a slightly lower free energy. The two states lie too close for this k-mesh and smearing to rank, so the coupling may yet remove the moments. On the same coarse k-mesh, a run without the coupling has 66% of the ground state's net moment, so these runs can't show what the coupling does to the ground state's own moments. The first runs, with the coupling and without it, were on the DFT code, and the repeats on 0.2.0."]}, "run_times": {"relaxation_and_ground_state": ["r²SCAN single point, 2 runs (24 atoms): 19 s (4×4×4 k-mesh, light settings) and 44 s (16 k-points, spin-polarised) on 4 vCPUs (AMD EPYC).", "r²SCAN single point, 9 runs (spin-polarised): from 16 s (24 atoms, 4×4×4 k-mesh, light settings) to 3.0 min (48 atoms, 32 k-points, light settings) on 16 vCPUs (AMD EPYC), summing to 13 min.", "r²SCAN relaxation, 2 runs (24 atoms, 4×4×4 k-mesh, spin-polarised, 4 steps): 60 to 70 s each on 16 vCPUs (AMD EPYC).", "r²SCAN single point with band energies (24 atoms, 5×5×5 k-mesh, bands at 32 k-points, spin-polarised): 75 s on 16 vCPUs (AMD EPYC).", "r²SCAN single point with density of states (24 atoms, 3×3×3 k-mesh, 6×6×6 k-mesh for the density of states, spin-polarised): 32 s on 16 vCPUs (AMD EPYC).", "r²SCAN+SOC single point with density of states (24 atoms, 3×3×3 k-mesh, 6×6×6 k-mesh for the density of states): 9.4 min on 16 vCPUs (AMD EPYC).", "r²SCAN+SOC single point with density of states (24 atoms, 3×3×3 k-mesh, 6×6×6 k-mesh for the density of states): 36 min on 4 vCPUs (Intel Xeon).", "Together these used 9.5 vCPU-hours."]}}